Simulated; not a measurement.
{"property": "hyperfine couplings of a paramagnetic defect, as ESR and ENDOR would see them", "host": "tetragonal SrTiO₃", "formula": "SrTiO3", "defect": "a vacancy of Sr", "symbol": "v_Sr", "charge": -1, "spin_S": "1/2", "method": "Every coupling is calculated by DFT, and not measured, in the plane-wave PAW program VASP 6.6.1 (a patched build), with the tensors as in Szász, Hornos, Marsman and Gali (Phys. Rev. B 88, 075202). Each is under its method's name: the screened hybrid HSE06; DD-PBE0, an unscreened hybrid with a share of 1/ε∞ = 0.177 of exact exchange (with ε∞ from r²SCAN in our DFT code); the meta-GGA r²SCAN; or the GGA PBEsol. With less exact exchange a trapped carrier tends to spread further. The cell has 130 sites, on r²SCAN's lattice from our DFT code, with the Γ point alone, a cutoff of 400 eV and the PAW files O, Sr_sv_GW and Ti_sv. The starting structure and the spin came from an earlier search over sites, shapes and spins, in r²SCAN and HSE06 in our DFT code. HSE06 relaxed it at that spin, aiming at forces under 0.05 eV/Å. Each method was then made self-consistent at that one structure and spin, from HSE06's orbitals. The contact term includes VASP's perturbative term for the core's polarisation at O and Ti, which VASP finds with a GGA's potential in every method. It leaves out the frozen core's polarisation at Sr. The calculation is scalar-relativistic, with no spin–orbit coupling, and so has no g shift and no orbital term. It has no vibrations either. Nuclear spins, moments and abundances are from EasySpin's table, after Stone (IAEA INDC(NDS)-0658 and 0650).", "lab_check": "For nuclei other than transition-metal guests' own, the method passed its check against 73 measured couplings of 45 centres: HSE06's median error in a coupling's size was 7%, with 65 within 30%. DD-PBE0's was 7%, r²SCAN's 10% and PBEsol's 19%. HSE06's median error in 16 measured quadrupole couplings' sizes was 8%, and 58 of 71 centres had the point group of their source's model. Signs weren't checked, and many of the measured values were read from abstracts or from others' tables. Another 8 measured centres have no finished calculation.", "known_error": "In tests in HSE06 on a few centres, the largest coupling of the atom with the most spin changed by up to 7% in a cell twice as large (5 centres, in SiC, AlN, Si₃N₄ and HfO₂), by up to 3% with a higher cutoff and finer grids (9 centres), and by under 1% when relaxed further (10). In the first two of those tests, weaker couplings changed by up to 11% and 6%. All of those were at the Γ point. For five more centres in smaller cells of InGaZnO₄, In₂O₃ and ZnO, three of them at a mean-value point, the higher cutoff and finer grids changed none by over 4%. In narrower gaps the spin reaches further, and the errors are larger: for Se⁺ in Si, in PBEsol, 512 sites on a mesh changed the nearest Si's coupling by about 20%, and a weaker one by over a factor of two. Each PAW file was tested on a few small radicals or free ions, against all-electron X2C in PySCF in the same functional, with the coupling's operator by our own code. Each isotope below has VASP's error in a for the worst test with s-like spin, and for the worst with pure p or d spin, whose a comes from polarisation alone, where there was such a test. Those errors are percentages of the all-electron HSE06 value, and a positive one lies on the side away from zero. With p or d spin, much of r²SCAN's and PBEsol's difference from HSE06 in a is this error in the core's treatment, so b and the atoms' spins compare the functionals more fairly. The field gradients weren't tested in that way. Quadrupole couplings of B, Zn, Ga, Ge and In may be somewhat off. Searching 61 defects again, with three times the random moves, found a lower state at 7 of their 183 stable charges (4%).", "definitions": "Couplings are for H = S·A·I, with the state's whole spin S, and include the sign of the isotope's magnetic moment. The isotropic part a is the contact term. The axial part b is half of the dipolar principal value of largest size, so an axial tensor has a + 2b along its axis and a − b across it. At g = 2, 28.0 MHz splits a line by 1 mT. Vzz is the electric field gradient's principal value of largest size, and η is |Vxx − Vyy|/|Vzz|. In the methods other than HSE06, b and Vzz are from the principal values whose axes lie nearest to HSE06's. An atom's spin is the net spin, in electrons, of all the space that is nearer to it than to any other atom, so a vacancy's is shared among its neighbours. The parts by angular momentum are those within its PAW sphere, which misses much of a diffuse orbital and can take in some of a neighbour's. Places are in Å from the defect's middle. They and the axes are in the Cartesian frame of the primitive cell below. A small v is a vacancy.", "notes": ["In the search this charge was never the lowest, at any Fermi level in the gap, so it would be seen only out of equilibrium, as after light or irradiation.", "A list of an atom's neighbours stops at twelve, so more can lie within its range of lengths.", "In the search for starts, HSE06's perfect cell of this host gained energy by distorting, so some of the distortion here may be the host's own."], "structure_in_HSE06": {"in_words": "A 12-fold site of Sr is empty.", "atoms_as_element_x_y_z_spin": ["O -1.30 1.27 1.80 0.84", "O 2.81 -0.09 -0.03 0.00", "O -1.44 1.41 -1.95 0.00", "O 1.40 1.34 -2.04 0.00", "O 0.05 -2.84 -0.03 0.00", "O 1.38 -1.41 2.05 0.00", "O -1.37 -1.43 -2.05 0.00", "O 1.48 1.43 1.98 0.02", "O 0.09 2.87 -0.03 0.01", "O -2.88 -0.12 -0.03 0.01", "O -1.46 -1.51 1.98 0.02", "O 1.45 -1.49 -2.09 0.00", "Ti -0.01 -2.69 -1.87 0.00", "Ti 2.70 0.00 -1.86 0.00", "Ti -2.70 0.03 -1.86 0.00", "Ti 0.02 2.73 -1.85 0.00", "Ti 0.00 -2.67 1.97 0.00", "Ti 2.72 0.04 1.98 0.00", "Ti 0.08 2.83 2.00 -0.02", "Ti -2.86 -0.09 2.00 -0.02"]}, "spin_on_all_atoms_by_element": {"HSE06": {"O": 1.07, "Sr": -0.01, "Ti": -0.06}, "DD-PBE0": {"O": 1.07, "Sr": -0.01, "Ti": -0.06}, "r²SCAN": {"O": 1.09, "Sr": -0.01, "Ti": -0.07}, "PBEsol": {"O": 1.09, "Sr": -0.01, "Ti": -0.08}}, "isotopes": {"¹⁷O": {"I": "5/2", "γ/2π_MHz/T": -5.774, "Q_barn": -0.0256, "natural_abundance_percent": 0.038, "tests_on_radicals": {"with s-like spin": {"all_electron_a_in_HSE06_MHz": -275, "VASP's_error_percent": {"HSE06": 3, "r²SCAN": 15, "PBEsol": 6}}, "with pure p spin": {"all_electron_a_in_HSE06_MHz": -58.8, "VASP's_error_percent": {"HSE06": 5, "r²SCAN": 69, "PBEsol": 19}}, "VASP's_error_in_b_in_HSE06_percent": 2}}, "⁴⁷Ti": {"I": "5/2", "γ/2π_MHz/T": -2.404, "Q_barn": 0.302, "natural_abundance_percent": 7.44, "tests_on_radicals": {"with pure d spin": {"all_electron_a_in_HSE06_MHz": 54.8, "VASP's_error_percent": {"HSE06": 21, "r²SCAN": -7}}, "with s-like spin": {"all_electron_a_in_HSE06_MHz": -40.1, "VASP's_error_percent": {"HSE06": -18, "r²SCAN": 28, "PBEsol": -20}}, "VASP's_error_in_b_in_HSE06_percent": 6}}, "⁸⁷Sr": {"I": "9/2", "γ/2π_MHz/T": -1.851, "Q_barn": 0.305, "natural_abundance_percent": 7.0, "tests_on_radicals": {"with s-like spin": {"all_electron_a_in_HSE06_MHz": -405, "VASP's_error_percent": {"HSE06": -2, "r²SCAN": 24, "PBEsol": -1}}, "VASP's_error_in_b_in_HSE06_percent": 8}}}, "about_the_shells": "No symmetry was imposed on the runs. The approximate point group has those of the crystal's operations that keep the nearby atoms within 0.07 Å (0.2 Å in a flexible network, if its bonds match), and the main spins and their couplings within 15%, in HSE06 or on a mesh if one was run. Spins and tensors are averaged over it, since the supercell and its k-point often have less symmetry than the defect. Where they split like nuclei by more than that, the group found is too low. A shell is the nuclei of one element that lie about as far from the defect's middle and whose principal values match within about 5% of the largest, by symmetry or by chance. Its values are their mean, and its place, neighbours and axis are those of one of them. Only the defect's own atoms, those with the most spin and the most strongly coupled are given, and none that lies nearly as close to the defect's image in the next cell. The values are for one frozen structure, whose spin can be gathered on fewer atoms than ESR finds. A real centre that hops or tunnels between like distortions shows their average, and one on another of the host's sites may differ.", "approximate_point_group": "C1", "shells": [{"nucleus": "¹⁷O", "count": 1, "role": "the one with the most spin in HSE06", "place_Å": "-1.30 1.27 1.80", "neighbours": "2 Ti at 2.08 to 2.09 Å and 2 Sr at 2.72 to 2.78 Å", "spin_on_each_atom": {"HSE06": 0.84, "DD-PBE0": 0.785, "r²SCAN": 0.712, "PBEsol": 0.52}, "spin_in_its_sphere_in_HSE06": {"s": 0.012, "p": 0.668}, "isotropic_a_MHz": {"HSE06": -46.0, "DD-PBE0": -39.2, "r²SCAN": -83.3, "PBEsol": -19.9}, "core's_part_of_a_in_HSE06_MHz": 105, "axial_b_MHz": {"HSE06": -123, "DD-PBE0": -116, "r²SCAN": -105, "PBEsol": -74.6}, "principal_values_in_HSE06_MHz": [-291, 76.9, 76.4], "axis_of_b_in_HSE06": "-0.53 0.54 0.65", "quadrupole_coupling_eQVzz/h_MHz": {"HSE06": -14.5, "DD-PBE0": -13.5, "r²SCAN": -12.0, "PBEsol": -7.8}, "η_in_HSE06": 0.25}, {"nucleus": "¹⁷O", "count": 2, "place_Å": "-4.01 1.41 1.93", "from_the_nearest_atom_with_the_most_spin_Å": 2.71, "neighbours": "2 Ti at 1.89 to 2.06 Å and 2 Sr at 2.64 to 2.74 Å", "spin_on_each_atom": {"HSE06": 0.04, "DD-PBE0": 0.048, "r²SCAN": 0.053, "PBEsol": 0.06}, "spin_in_its_sphere_in_HSE06": {"s": 0.001, "p": 0.037}, "isotropic_a_MHz": {"HSE06": -6.32, "DD-PBE0": -5.69, "r²SCAN": -8.58, "PBEsol": -3.87}, "core's_part_of_a_in_HSE06_MHz": 6.08, "axial_b_MHz": {"HSE06": -7.12, "DD-PBE0": -8.18, "r²SCAN": -8.89, "PBEsol": -9.32}, "principal_values_in_HSE06_MHz": [-20.6, 0.85, 0.75], "axis_of_b_in_HSE06": "0.94 0.35 0.05", "quadrupole_coupling_eQVzz/h_MHz": {"HSE06": -1.34, "DD-PBE0": -1.3, "r²SCAN": -1.23, "PBEsol": -1.05}, "η_in_HSE06": 0.85}, {"nucleus": "¹⁷O", "count": 2, "place_Å": "-2.66 0.06 3.86", "from_the_nearest_atom_with_the_most_spin_Å": 2.74, "neighbours": "2 Ti at 1.88 to 2.07 Å and 2 Sr at 2.65 to 2.71 Å", "spin_on_each_atom": {"HSE06": 0.028, "DD-PBE0": 0.032, "r²SCAN": 0.035, "PBEsol": 0.037}, "spin_in_its_sphere_in_HSE06": {"s": 0.001, "p": 0.026}, "isotropic_a_MHz": {"HSE06": -4.08, "DD-PBE0": -3.58, "r²SCAN": -5.21, "PBEsol": -1.99}, "core's_part_of_a_in_HSE06_MHz": 4.26, "axial_b_MHz": {"HSE06": -5.03, "DD-PBE0": -5.61, "r²SCAN": -5.91, "PBEsol": -5.8}, "principal_values_in_HSE06_MHz": [-14.1, 1.0, 0.9], "axis_of_b_in_HSE06": "0.60 0.69 -0.40", "quadrupole_coupling_eQVzz/h_MHz": {"HSE06": -1.14, "DD-PBE0": -1.06, "r²SCAN": -0.97, "PBEsol": -0.73}, "η_in_HSE06": 0.91}, {"nucleus": "¹⁷O", "count": 2, "place_Å": "1.48 1.43 1.98", "from_the_nearest_atom_with_the_most_spin_Å": 2.79, "neighbours": "2 Ti at 1.86 to 1.98 Å and 3 Sr at 2.68 to 2.83 Å", "spin_on_each_atom": {"HSE06": 0.021, "DD-PBE0": 0.025, "r²SCAN": 0.032, "PBEsol": 0.039}, "spin_in_its_sphere_in_HSE06": {"s": 0.001, "p": 0.019}, "isotropic_a_MHz": {"HSE06": -3.5, "DD-PBE0": -3.15, "r²SCAN": -4.87, "PBEsol": -1.98}, "core's_part_of_a_in_HSE06_MHz": 3.17, "axial_b_MHz": {"HSE06": -3.88, "DD-PBE0": -4.59, "r²SCAN": -5.51, "PBEsol": -6.23}, "principal_values_in_HSE06_MHz": [-11.3, 0.45, 0.32], "axis_of_b_in_HSE06": "0.91 0.34 0.22", "quadrupole_coupling_eQVzz/h_MHz": {"HSE06": -0.99, "DD-PBE0": -0.86, "r²SCAN": -0.74, "PBEsol": -0.33}, "η_in_HSE06": 0.83}, {"nucleus": "⁴⁷Ti", "count": 2, "place_Å": "-2.86 -0.09 2.00", "from_the_nearest_atom_with_the_most_spin_Å": 2.08, "neighbours": "6 O at 1.85 to 2.08 Å", "spin_on_each_atom": {"HSE06": -0.023, "DD-PBE0": -0.024, "r²SCAN": -0.025, "PBEsol": -0.02}, "spin_in_its_sphere_in_HSE06": {"s": -0.001, "p": -0.003, "d": -0.022}, "isotropic_a_MHz": {"HSE06": 3.23, "DD-PBE0": 2.93, "r²SCAN": 4.34, "PBEsol": 2.05}, "core's_part_of_a_in_HSE06_MHz": -1.16, "axial_b_MHz": {"HSE06": -0.15, "DD-PBE0": -0.15, "r²SCAN": -0.18, "PBEsol": -0.1}, "principal_values_in_HSE06_MHz": [3.51, 3.25, 2.92], "quadrupole_coupling_eQVzz/h_MHz": {"HSE06": 10.0, "DD-PBE0": 9.21, "r²SCAN": 8.33, "PBEsol": 7.6}, "η_in_HSE06": 0.25}, {"nucleus": "⁸⁷Sr", "count": 1, "place_Å": "-2.79 2.77 3.98", "from_the_nearest_atom_with_the_most_spin_Å": 3.03, "neighbours": "12 O at 2.55 to 3.03 Å", "spin_on_each_atom": {"HSE06": -0.002, "DD-PBE0": -0.002, "r²SCAN": -0.003, "PBEsol": -0.002}, "spin_in_its_sphere_in_HSE06": {"s": -0.002, "d": -0.002}, "isotropic_a_MHz": {"HSE06": 3.24, "DD-PBE0": 3.18, "r²SCAN": 3.91, "PBEsol": 1.89}, "axial_b_MHz": {"HSE06": -0.05, "DD-PBE0": 0.01, "r²SCAN": 0.02, "PBEsol": 0.04}, "principal_values_in_HSE06_MHz": [3.29, 3.28, 3.13], "axis_of_b_in_HSE06": "-0.57 0.54 0.62", "quadrupole_coupling_eQVzz/h_MHz": {"HSE06": 4.49, "DD-PBE0": 5.13, "r²SCAN": 6.19, "PBEsol": 7.9}, "η_in_HSE06": 0.21}, {"nucleus": "⁸⁷Sr", "count": 1, "place_Å": "-2.74 2.74 0.03", "from_the_nearest_atom_with_the_most_spin_Å": 2.72, "neighbours": "12 O at 2.62 to 2.87 Å", "spin_on_each_atom": {"HSE06": -0.004, "DD-PBE0": -0.004, "r²SCAN": -0.004, "PBEsol": -0.003}, "spin_in_its_sphere_in_HSE06": {"s": -0.001, "d": -0.003}, "isotropic_a_MHz": {"HSE06": 1.84, "DD-PBE0": 1.73, "r²SCAN": 3.03, "PBEsol": 1.47}, "axial_b_MHz": {"HSE06": -0.01, "DD-PBE0": -0.01, "r²SCAN": -0.03, "PBEsol": 0.01}, "principal_values_in_HSE06_MHz": [1.85, 1.85, 1.81], "quadrupole_coupling_eQVzz/h_MHz": {"HSE06": 6.09, "DD-PBE0": 5.6, "r²SCAN": 5.31, "PBEsol": 5.59}, "η_in_HSE06": 0.35}, {"nucleus": "⁸⁷Sr", "count": 1, "place_Å": "-0.01 0.00 3.91", "from_the_nearest_atom_with_the_most_spin_Å": 2.78, "neighbours": "12 O at 2.63 to 2.88 Å", "spin_on_each_atom": {"HSE06": -0.003, "DD-PBE0": -0.003, "r²SCAN": -0.003, "PBEsol": -0.003}, "spin_in_its_sphere_in_HSE06": {"s": -0.001, "d": -0.002}, "isotropic_a_MHz": {"HSE06": 1.24, "DD-PBE0": 1.13, "r²SCAN": 2.15, "PBEsol": 0.88}, "axial_b_MHz": {"HSE06": -0.03, "DD-PBE0": -0.04, "r²SCAN": -0.02, "PBEsol": -0.05}, "principal_values_in_HSE06_MHz": [1.28, 1.25, 1.19], "quadrupole_coupling_eQVzz/h_MHz": {"HSE06": 5.43, "DD-PBE0": 4.91, "r²SCAN": 4.74, "PBEsol": 5.2}, "η_in_HSE06": 0.15}], "agreement_between_methods": {"about": "Each is against HSE06. The overlap is 1 − Σ|s − s′|/Σ(|s| + |s′|) over all atoms, and is 1 where their spins are the same. The counts and the mean are over the shells above that have a principal value of 5 MHz or more in HSE06, and the mean is of the changes' sizes, in the principal value whose axis lies nearest to that of HSE06's largest.", "DD-PBE0": {"overlap_of_the_atoms'_spins": 0.95, "shells_with_the_same_sign_of_a": "4 of 4", "same_strongest_shell": true, "mean_change_in_the_largest_principal_value_percent": 7}, "r²SCAN": {"overlap_of_the_atoms'_spins": 0.87, "shells_with_the_same_sign_of_a": "4 of 4", "same_strongest_shell": true, "mean_change_in_the_largest_principal_value_percent": 23}, "PBEsol": {"overlap_of_the_atoms'_spins": 0.7, "shells_with_the_same_sign_of_a": "4 of 4", "same_strongest_shell": true, "mean_change_in_the_largest_principal_value_percent": 21}}, "host_crystal": {"space_group": "I4/mcm", "primitive_cell_Å": ["-5.5178 0.0000 0.0000", "0.0000 -5.5178 0.0000", "2.7589 2.7589 3.9129"], "supercell_matrix": [[-2, 1, 0], [-1, -1, 1], [2, 1, 3]], "nearest_image_Å": 12.3}, "run_times": ["a rough start in PBEsol or PBEsol+U, an HSE06 relaxation, and the couplings in HSE06 and then in the three other methods, in VASP (129 atoms): 3,549 s on 16 vCPUs (Intel Xeon)."]}